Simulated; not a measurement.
{"formula": "CaS3O10", "space_group": "P2_1/c", "property": "spin–orbit splittings at the band edges", "method": {"name": "r²SCAN with spin–orbit coupling", "program": "dft", "known_error": "In our tests on 11 semiconductors with no atom heavier than tellurium, r²SCAN's split-off energies were typically 5% under the measured ones (in Carrier and Wei, arXiv:cond-mat/0403409), while its gaps are usually too narrow, and its spin splittings have had only one test against measurement (Sakano et al., arXiv:1205.3005)."}, "notes": ["The bands, and so the gap, were made self-consistent with spin–orbit coupling, with no atom moved.", "The crystal has an inversion, which with time reversal keeps every level twofold, so no band's spins are split.", "Coordinates of k are in the reciprocal axes of the conventional cell.", "The remaining notes are on the crystal's structure and ground state.", "The gap in r²SCAN is typically 20 to 30% too narrow, by our tests."], "structure": {"cell": {"a": 8.425, "b": 9.075, "c": 12.935, "beta": 128.83}, "sites": [["Ca", "4e", 0.2259, 0.2253, 0.0228], ["S", "4e", 0.0556, 0.0763, 0.2128], ["S", "4e", 0.2961, 0.612, 0.1388], ["S", "4e", 0.3533, 0.6645, 0.502], ["O", "4e", 0.0078, 0.5759, 0.6728], ["O", "4e", 0.0918, 0.6552, 0.0795], ["O", "4e", 0.1182, 0.1609, 0.1497], ["O", "4e", 0.1646, 0.1045, 0.3511], ["O", "4e", 0.1784, 0.6497, 0.3488], ["O", "4e", 0.3196, 0.5644, 0.5716], ["O", "4e", 0.328, 0.0423, 0.6338], ["O", "4e", 0.3299, 0.6721, 0.0273], ["O", "4e", 0.4526, 0.6863, 0.26], ["O", "4e", 0.4608, 0.1578, 0.9793]], "relaxed_in": "r²SCAN", "starting_structure": "a calculated one from the Materials Project"}, "values": {"r²SCAN_gap_without_the_coupling_eV": 5.98, "r²SCAN_gap_with_the_coupling_eV": 5.98, "valence_top_at": "zone-boundary point k = (0.5, 0, 0)", "conduction_bottom_at": "Γ", "valence_spin_splitting_meV": 0, "valence_spin_splitting_coefficient_α_eV_Å": 0, "conduction_spin_splitting_meV": 0, "conduction_spin_splitting_coefficient_α_eV_Å": 0}, "ground_state": {"method": "r²SCAN", "program": "dft", "energy_above_hull_meV_per_atom": 0, "magnetic_order": "none"}, "notes_on_the_results": {"notes": ["Without the coupling, neither edge is a threefold level that lies clear of the other bands, so no split-off energy is given."]}, "run_times": {"this_property": ["r²SCAN+SOC single point with band energies (56 atoms, 12 k-points, with a search for the band edges over many further k-points): 58 s on 16 vCPUs (AMD EPYC)."]}}